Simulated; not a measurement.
{"formula": "Tl2TeO3", "space_group": "P2_1/c", "property": "point defect", "of": {"defect": "Nb on Te's site"}, "method": {"name": "r²SCAN+rVV10 supercell at one k-point, searched from several starting structures in PBEsol, relaxed in VASP, given its energies by single points in our DFT code, corrected for its size, and set against HSE06's band edges", "program": "VASP 6.6.1 for the supercells' structures, with our DFT code for their energies, our DFT code for the band edges and the permittivity, and pydefect 0.10.1 for the correction", "known_error": "Twenty donors' levels were 0.15 eV from measured ones on average, but the seven deeper than 0.1 eV were 0.4 off and the worst 1.4; formation energies were 0.5 eV off for Schottky and Frenkel pairs, nearly all in halides, and a like calculation of neutral oxygen vacancies was 0.8 eV off. All those tests but the oxygen vacancies' had VASP's energies for the supercells, and not our DFT code's. The cells weren't relaxed again in our DFT code, which would usually change the energies only slightly. A capture's relaxation and emission peak are more sensitive to that."}, "notes": ["Charges from +1 to −1 were calculated, in a supercell of 48 atoms whose images lie 9.6 Å apart. There, at one mean-value k-point, away from Γ, VASP relaxed eleven defect structures with PBEsol, and then, with r²SCAN+rVV10, the best at each charge that the defect held. A relaxation stops, often at its first step in the second functional, once it is predicted to gain under 4 meV more in the first or 8 meV in the second, and that gain is counted. One that runs out of steps may have up to 50 meV left. The size correction (after Kumagai and Oba) uses a static permittivity of 17 to 20 by axis.", "Each charge's spin was chosen at a k-point that splits degenerate levels, and in PBEsol unless another came close there, so a higher one may be the true one. Only the nearest neighbours are listed, so longer bonds may be left out. In such a compound of Tl, HSE06's gap may be too wide as well as too narrow, and the levels' depths err with it. The edges' error also passes into the formation energies of charged states, and of those with a shallow or localised carrier.", "The remaining notes are on the crystal's structure and ground state.", "The gap in r²SCAN+rVV10 is typically 20 to 30% too narrow, by our tests."], "values": {"host_band_gap_eV": 3.1, "stable_charges": [1, -1], "transition_levels": [{"charges": "+1/-1", "above_valence_band_eV": 1.79, "below_conduction_band_eV": 1.31}], "formation_energy_with_fermi_level_at_valence_band_top_eV": {"+1": -0.02, "0": 2.03, "-1": 3.55}, "formation_energy_with_fermi_level_in_mid_gap_eV": 1.53, "growth_for_these_energies": {"favours_the_defect": "most", "chemical_potentials_from_elements_at_0_K_eV": {"Nb": -6.39, "Te": -0.43}, "in_equilibrium_with": ["solid Tl₂Te from the Materials Project", "solid Tl₆TeO₆ (structure by analogy)", "solid TlNbO₃ from the Materials Project"]}, "capture_of_a_carrier": {"charge_before": 0, "captures": "electron", "zero_phonon_line_eV": 1.57, "relaxation_energy_eV": 0.67, "mean_phonon_energy_meV": 50, "huang_rhys_factor": null, "classical_barrier_to_nonradiative_capture_eV": 0.31, "emission_peak_if_radiative_eV": 0.91, "emission_width_at_300_K_eV": 0.5}}, "structure": {"cell": {"a": 8.877, "b": 4.824, "c": 11.693, "beta": 109.48}, "sites": [["Tl", "4e", 0.0044, 0.2348, 0.3854], ["Tl", "4e", 0.3079, 0.2305, 0.1884], ["Te", "4e", 0.3339, 0.7494, 0.4291], ["O", "4e", 0.1142, 0.7006, 0.3424], ["O", "4e", 0.3312, 0.1384, 0.4265], ["O", "4e", 0.4078, 0.6956, 0.2976]], "relaxed_in": "r²SCAN+rVV10", "starting_structure": "a calculated one from the Materials Cloud three-dimensional crystals database, as copied in the data set Massive Atomic Diversity"}, "ground_state": {"method": "r²SCAN+rVV10", "program": "our DFT code", "energy_above_hull_meV_per_atom": 0, "magnetic_order": "none"}, "notes_on_the_results": {"notes": ["Aligned by the mean electrostatic potential, HSE06's valence-band top lies 0.28 eV below r²SCAN+rVV10's, and its conduction-band bottom 0.22 eV above r²SCAN+rVV10's, whose gap is 2.60 eV with the supercell's settings. These values leave out spin–orbit coupling, which narrows the ground state's gap by 0.10 eV. Unless it is said below, a deep level stays put while those edges move, so its depth changes by that edge's shift.", "The formation energies and levels are from single points in our DFT code with r²SCAN+rVV10, at the same k-point, on the structures that VASP relaxed: the perfect cell's and the defect's at charges of +1, 0 and −1. The elements' energies are our DFT code's too, as the chemical potentials are. The structures, the spins, the orbitals that decide which states count and the relaxation that follows a capture are VASP's. So are r²SCAN's own gap and band edges above.", "The level (+1/−1) takes more than one electron at once (negative U), and there the charge 0 lies 0.26 eV higher.", "At a charge of +1, it has 4 O at 1.82 to 2.00 Å, where Te had 3 O at 1.88 Å, and lies 0.6 Å off the site, and one O atom has moved 1.7 Å off its site. At a charge of −1, it has 4 O at 1.86 to 1.89 Å, where Te had 3 O at 1.88 Å, and lies 0.3 Å off the site, and one O atom has moved 2.4 Å off its site.", "At a charge of 0 the defect can capture an electron from the conduction-band bottom, which frees 1.57 eV. The atoms then move, by 5.6 amu^½ Å in mass-weighted distance, and give 0.67 eV to phonons, so the emission peaks at 0.91 eV. Of that relaxation, 0.21 eV is the correction for the cell's size, mostly for the ions' polarisation beyond it. The motion and its forces are only those within the cell. By the forces that set off that motion, the phonons' mean energy is 50 meV, and so the Huang–Rhys factor is 13. That makes the band 0.43 eV wide at half its height in the cold, and 0.50 eV at 300 K. The two states' parabolas cross 0.31 eV up, which is the classical barrier to capture without light. Any error in HSE06's gap passes into these energies. This capture is at the level (0/−1), 1.52 eV above the valence-band top and 1.57 eV below the conduction-band bottom. That isn't among the levels above, since the state at a charge of 0 misses being stable by 0.26 eV where it comes nearest. In that state, with one unpaired electron and 66% of the atoms' spin on one Te and one O, it has 4 O at 1.89 Å, where Te had 3 O at 1.88 Å, and lies 0.3 Å off the site, and one O atom has moved 2.1 Å towards the defect's site. Stiff modes rule the phonons' mean energy, and far softer ones the atoms' motion, so that Huang–Rhys factor can't be trusted. This isn't the light of a transition within Nb's own d or f shells, which wasn't calculated. In our tests in GaN, this method's emission peaks were 0.15 to 0.9 eV too low.", "Where Nb has a partly filled d or f shell, its levels are less sure, since r²SCAN misplaces such a shell. At a charge of −1 the extra electrons spread widely from each of the search's usual starting structures that settled in PBEsol, whose conduction band lies too low. So three distorted starting structures were relaxed again at a k-point where that band lies 0.34 eV higher. The lowest structure that kept those electrons localised was relaxed in r²SCAN+rVV10 at the usual k-point, and kept them there too.", "O₂ is taken as no richer than at 1000 K and 1 bar, and all else is at 0 K. With the Fermi level less than 0.02 eV above the valence-band top its energy is below zero, so it would form until it had pushed the Fermi level back."]}, "run_times": {"this_property": ["Our DFT code, r²SCAN single point (24 atoms, 18 k-points): 15 s on 4 vCPUs (AMD EPYC).", "Our DFT code, r²SCAN single point (24 atoms, 96 k-points): 14 s on 16 vCPUs (AMD EPYC).", "Our DFT code, r²SCAN single point with band energies, 4 runs (24 atoms, 18 k-points): from 8 s (bands at 15 k-points) to 21 s (bands at 74 k-points) on 16 vCPUs (AMD EPYC), summing to 54 s.", "Our DFT code, HSE06 single point with band energies (24 atoms, 18 k-points, bands at 2 k-points): 3.0 min on 16 vCPUs (AMD EPYC).", "Our DFT code, r²SCAN single point with band energies (24 atoms, 50 k-points, bands at 4 k-points): 27 s on 4 vCPUs (Intel Xeon Platinum 8175M).", "Our DFT code, r²SCAN DFPT Γ-point phonons, permittivity and Born charges with their ground state (24 atoms, 36 k-points, further k-points of its own for the field's response): 2.1 min on 16 vCPUs (Intel Xeon 6975P-C).", "pydefect, finite-size charge corrections, 14 runs: 2 to 7 s each on 4 vCPUs, summing to 43 s.", "Our DFT code, r²SCAN+rVV10 single point, 4 runs (48 atoms, 1 k-point): from 20 s to 97 s (spin-polarised) on 4 vCPUs (Intel Xeon), summing to 3.2 min.", "Our DFT code, r²SCAN+rVV10 single point with band energies (24 atoms, 50 k-points, bands at 4 k-points): 31 s on 4 vCPUs (Intel Xeon).", "Its runs, timed or not, include those on the perfect crystal, and any on an element, but not those behind its hull of competing phases."]}}